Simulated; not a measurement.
{"formula": "RbZr2(PO4)3", "space_group": "R-3c", "property": "orbital make-up of the electronic states", "method": {"name": "r²SCAN, with Löwdin's projections of the states", "program": "our DFT code", "known_error": "In our tests on 61 crystals, our DFT code and VASP agreed within 0.05 eV on a centre and 1 point on a share nine times in ten, but another choice of orbitals often changes a share by 10 to 60% of itself, and typically moves a centre by 0.1 eV, or by 0.3 for an early metal's d and 0.7 for a metal's p."}, "notes": ["Our DFT code projects the states on free atoms' orbitals, made orthogonal by Löwdin's method, and our own script averages over energy, so counts and shares are approximate.", "A shell's centre is the mean energy of the middle 80% of its filled states, over all its element's atoms, and its marks are the means around their 10% and 90% points. Its count includes its share of the bonds, so a formally empty shell has one too.", "What a shell has below the lowest energy that is counted, as in the 2s bands of N, O and F, is left out, so its count can be short.", "Energies are from the valence-band top, and states are counted down to −12 eV, or −17 for Rb 4p. A shell may have gaps between its marks, so its centre is a mean and needn't be a level. Weight in a distant band can pull a mark far out, and the centre too.", "The shares of the highest filled and the lowest empty state are means over any states that are degenerate with them. Those within 0.3 eV can differ, since a flatter band nearby can outweigh that state.", "The rest of the states lies in shells that aren't named, such as most elements' outer s, or in no orbital, as between the atoms. Most metals' empty p shells aren't projected on, so their neighbours' counts and shares take in part of that weight.", "These states are calculated without spin–orbit coupling, which would split Rb 4p.", "The remaining notes are on the crystal's structure and ground state.", "The gap in r²SCAN is typically 20 to 30% too narrow, by our tests."], "structure": {"cell": {"a": 8.707, "c": 24.529}, "sites": [["Rb", "6b", 0, 0, 0], ["Zr", "12c", 0, 0, 0.1511], ["P", "18e", 0.2848, 0, 0.25], ["O", "36f", 0.0262, 0.2017, 0.9004], ["O", "36f", 0.0548, 0.2143, 0.2009]], "relaxed_in": "r²SCAN", "starting_structure": "a calculated one from the Materials Cloud three-dimensional crystals database, as copied in the data set Massive Atomic Diversity"}, "values": {"filled_shells": {"Rb 4p": {"electrons_per_atom": 6.0, "centre_eV": -8.3, "lower_mark_eV": -8.5, "upper_mark_eV": -7.9}, "Zr 4d": {"electrons_per_atom": 1.7, "centre_eV": -3.89, "lower_mark_eV": -7.3, "upper_mark_eV": -1.1}, "P 3p": {"electrons_per_atom": 1.0, "centre_eV": -4.98, "lower_mark_eV": -6.0, "upper_mark_eV": -2.4}, "O 2p": {"electrons_per_atom": 5.0, "centre_eV": -2.63, "lower_mark_eV": -6.1, "upper_mark_eV": -0.4}}, "shares_within_0.3_eV_of_the_valence_band_top_percent": {"O 2p": 98, "the rest": 1}, "shares_within_0.3_eV_of_the_conduction_band_bottom_percent": {"Zr 4d": 79, "O 2p": 10, "P 3p": 5, "the rest": 6}, "shares_of_the_highest_filled_state_percent": {"O 2p": 99, "the rest": 1}, "shares_of_the_lowest_empty_state_percent": {"Zr 4d": 78, "O 2p": 8, "P 3p": 7, "the rest": 8}}, "ground_state": {"method": "r²SCAN", "program": "our DFT code", "energy_above_hull_meV_per_atom": 0, "magnetic_order": "none"}, "notes_on_the_results": {"notes": ["The highest energy at which Rb 4p holds most of the states is −8.26 eV, with no empty range between that and the next filled states."]}, "run_times": {"this_property": ["Our DFT code, r²SCAN single point with density of states (36 atoms, 4×4×4 k-mesh, 8×8×8 k-mesh for the density of states): 61 s on 16 vCPUs (AMD EPYC)."]}}